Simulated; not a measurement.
{"formula": "C6H5NO2S3", "space_group": "P2_1/c", "property": "electric field gradients and quadrupole couplings", "method": {"name": "r²SCAN+rVV10", "program": "dft", "known_error": "In our tests on 74 crystals, 83 quadrupole couplings of various elements lay typically 10% from the measured ones, and within 25% four times in five, though small ones can be far off."}, "notes": ["The gradients are for atoms at rest. Vzz is the tensor's principal value of largest size. A coupling is the size of eQVzz/h, for the isotope's tabulated quadrupole moment Q (Stone, IAEA, INDC(NDS)-0833, 2021). A site's number counts its element's sites in the structure's order.", "Our tests had no ²H, and no ¹⁴N in a molecule. Where water or a CH₃, NH₃ or NH₄ group turns, a measured coupling is an average, and can be far smaller.", "The remaining notes are on the crystal's structure and ground state.", "In a crystal of molecules, the gap in r²SCAN+rVV10 was typically 35 to 45% narrower than by G₀W₀ in our tests."], "caution": "Some of these results are doubtful; see the notes after them.", "values": {"sites": {"C1": {"Vzz_1e21_V_per_m2": -1.69, "asymmetry": 0.86}, "C2": {"Vzz_1e21_V_per_m2": 4.03, "asymmetry": 0.22}, "C3": {"Vzz_1e21_V_per_m2": 2.11, "asymmetry": 0.58}, "C4": {"Vzz_1e21_V_per_m2": 1.74, "asymmetry": 0.24}, "C5": {"Vzz_1e21_V_per_m2": 0.93, "asymmetry": 0.17}, "C6": {"Vzz_1e21_V_per_m2": -2.49, "asymmetry": 0.59}, "H1": {"Vzz_1e21_V_per_m2": 2.7, "asymmetry": 0.07, "isotope": "2H", "quadrupole_coupling_size_MHz": 0.187, "highest_NQR_line_MHz": 0.143}, "H2": {"Vzz_1e21_V_per_m2": 2.65, "asymmetry": 0.08, "isotope": "2H", "quadrupole_coupling_size_MHz": 0.183, "highest_NQR_line_MHz": 0.141}, "H3": {"Vzz_1e21_V_per_m2": 2.82, "asymmetry": 0.04, "isotope": "2H", "quadrupole_coupling_size_MHz": 0.195, "highest_NQR_line_MHz": 0.148}, "H4": {"Vzz_1e21_V_per_m2": 2.77, "asymmetry": 0.03, "isotope": "2H", "quadrupole_coupling_size_MHz": 0.192, "highest_NQR_line_MHz": 0.145}, "H5": {"Vzz_1e21_V_per_m2": 2.82, "asymmetry": 0.03, "isotope": "2H", "quadrupole_coupling_size_MHz": 0.195, "highest_NQR_line_MHz": 0.147}, "O1": {"Vzz_1e21_V_per_m2": -11.7, "asymmetry": 0.65, "isotope": "17O", "quadrupole_coupling_size_MHz": 7.24, "highest_NQR_line_MHz": 2.03}, "O2": {"Vzz_1e21_V_per_m2": -12.0, "asymmetry": 0.25, "isotope": "17O", "quadrupole_coupling_size_MHz": 7.44, "highest_NQR_line_MHz": 2.2}, "N": {"Vzz_1e21_V_per_m2": -7.66, "asymmetry": 0.17, "Vzz_axis": "at 88° to its shortest bond (to C)", "isotope": "14N", "quadrupole_coupling_size_MHz": 3.79, "highest_NQR_line_MHz": 3.0}, "S1": {"Vzz_1e21_V_per_m2": 19.3, "asymmetry": 0.97, "isotope": "33S", "quadrupole_coupling_size_MHz": 32.3, "highest_NQR_line_MHz": 18.6}, "S2": {"Vzz_1e21_V_per_m2": -19.5, "asymmetry": 0.99, "isotope": "33S", "quadrupole_coupling_size_MHz": 32.7, "highest_NQR_line_MHz": 18.8}, "S3": {"Vzz_1e21_V_per_m2": -18.7, "asymmetry": 0.96, "isotope": "33S", "quadrupole_coupling_size_MHz": 31.4, "highest_NQR_line_MHz": 17.9}}}, "structure": {"cell": {"a": 8.424, "b": 8.945, "c": 11.424, "beta": 110.19}, "sites": [["C", "4e", 0.0097, 0.1683, 0.3794], ["C", "4e", 0.1616, 0.2211, 0.0849], ["C", "4e", 0.1919, 0.5591, 0.9057], ["C", "4e", 0.2366, 0.033, 0.5066], ["C", "4e", 0.2763, 0.0979, 0.0691], ["C", "4e", 0.4307, 0.6975, 0.0769], ["H", "4e", 0.0356, 0.1776, 0.0712], ["H", "4e", 0.2118, 0.2287, 0.6775], ["H", "4e", 0.2313, 0.0558, 0.9736], ["H", "4e", 0.2767, 0.0053, 0.1314], ["H", "4e", 0.4058, 0.1376, 0.0908], ["O", "4e", 0.0932, 0.73, 0.654], ["O", "4e", 0.4617, 0.2151, 0.8653], ["N", "4e", 0.1372, 0.1588, 0.4931], ["S", "4e", 0.018, 0.0102, 0.2866], ["S", "4e", 0.2976, 0.727, 0.9191], ["S", "4e", 0.3968, 0.5221, 0.1405]], "relaxed_in": "r²SCAN+rVV10", "starting_structure": "a measured one from the Crystallography Open Database"}, "ground_state": {"method": "r²SCAN+rVV10", "program": "dft", "energy_above_hull_meV_per_atom": 235, "magnetic_order": "none"}, "notes_on_the_results": {"notes": ["By Löwdin's projections, N's p orbital along the axis of Vzz holds 1.53 electrons, and the two across it 1.18 each on average. These counts move charge from anions to cations, so they compare only between sites with like neighbours, and to about 0.03 electron. In our tests such counts followed large changes of a gradient, but not always those of about 10%.", "Where the asymmetry is near 1, Vzz's sign and axis say little."]}, "run_times": {"this_property": ["r²SCAN+rVV10 single point with electric field gradients (68 atoms, 60 k-points): 30 s on 16 vCPUs (AMD EPYC).", "r²SCAN+rVV10 single point (68 atoms, 60 k-points): 61 s on 16 vCPUs (Intel Xeon).", "Together these used 24 vCPU-minutes."]}}